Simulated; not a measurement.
{"material": "amorphous SiO₂/largely crystalline HfO₂ with an oxide layer of 75% C and 25% Dy", "family": "dipole layers between amorphous silica and largely crystalline hafnia", "design": {"dopant": "Dy", "codopant": "C", "share": 75}, "added_cations_1e14_per_cm2": {"C": 5.44, "Dy": 1.81}, "method": "Learned potentials made this structure. NEP89 quenched the two films, and PET-MAD relaxed them, and then, with every mass set to 25 u, melted the middle of the stack at 5000 K, held it at 3200 K for 4.5 ps, cooled it to 1400 K in 9 ps and then to 100 K, and relaxed it. r²SCAN in our DFT code at 500 eV (PAW, Γ point, dipole correction) then relaxed it for up to 12 steps, towards 0.12 eV/Å. Atoms tagged 0 stayed where the potentials put them, and those tagged 2 moved as one body. The undoped stacks' and crystalline oxides' values were calculated beforehand in our DFT code, with the same PAW files. A threshold shift is the vacuum step of a blank, which is the same stack with a layer of HfO₂, less this stack's. The learned potential is poor for open 4f shells, so it melted Y in place of Dy, and only the DFT relaxation tells the two apart. There Dy is trivalent, with its 4f electrons held in the core, so their levels are left out of the gap. In trials with C alone, no chain of bonds joined the silica to the hafnia in 12 of 16 cells. The shift of such a cell is that of two separate faces with the oxide between them, and not of a bonded gate stack. About half of the carbon was free CO₂.", "check_against_measurements": "This method missed its check: for six elements, differences between mean shifts were 0.32 V off, where 0.25 was allowed and predicting no change gives 0.44. That supports a large change's direction, and not its size. The other quantities are unchecked. No measured shift was compared for C. Measured with Dy alone, in other stacks: about −0.25 V from a 1 nm cap, of which an unknown share reached the interface (Van Elshocht et al., Journal of Vacuum Science and Technology B 27, 209, 2009).", "limits": "There is no silicon channel, gate metal or fixed charge, and the layer was put at the interface by hand. The potentials have no explicit long-range electrostatics. PET-MAD's energies favour large dipoles more than r²SCAN's do, so it probably exaggerates differences between layers. The slab's free faces can set its gap. The melt's height is fixed by an assumed volume for each oxide, which the added thickness mostly repeats.", "note": "This is one small glass. Its step scatters from glass to glass by 0.6 to 1.2 V, depending on the layer, so only the mean of many is a prediction. A state's shares are as our DFT code divides it among the atoms, and another division would give other shares.", "caution": "Some of these results are doubtful; see the notes after them.", "zero_of_the_shifts": "The blank only adds HfO₂ to HfO₂, which should shift nothing, yet its vacuum step lies 0.26 ± 0.05 V from that of the stack with no layer, for an unknown cause. So the zero of these shifts is unsure by about that much, and those from the blank were mostly more negative than the measured ones.", "r2SCAN": {"vacuum_step_hafnia_less_silica_eV": -0.707, "slab_gap_eV": 4.196, "highest_filled_state_shares": {"Si": 0.0, "O": 0.94, "Hf": 0.05, "Dy": 0.0, "C": 0.0}, "lowest_empty_state_shares": {"Si": 0.0, "O": 0.39, "Hf": 0.48, "Dy": 0.02, "C": 0.1}, "threshold_shift_V": -1.268, "largest_force_left_eV_per_angstrom": 1.083, "dopants": {"C": {"effective_coordination_number": 2.38, "oxygen_bond_angstrom": 1.23, "share_of_its_oxygens_on_Si": 0.13, "share_of_its_oxygens_on_Hf": 0.4}, "Dy": {"effective_coordination_number": 5.41, "oxygen_bond_angstrom": 2.247, "share_of_its_oxygens_on_Si": 0.27, "share_of_its_oxygens_on_Hf": 0.55}}, "Si_O_Si_bridges": 45, "oxygens_on_one_Si": 6, "O_O_bonds": 1}, "structure_from_the_learned_potentials": {"cell_angstrom": [10.5, 10.5, 30.0], "elements": "Si Si O O O Si O Si Si O O Si O O Si O O O O O O Si O O Si Si Si Si O O O Si O O O O Si O Si O O O O O Si O O O Si O O Si O Si O O Si O O O Si O Si O O O O O Si O Si O O O O Hf O Hf O Hf O O Hf O Hf Hf O O Hf O O O Hf O Hf O Hf O O O Hf O Hf O Hf Hf O Hf O O O O O O O O O O O O Hf O O O O Hf Hf O O Hf O O O Hf Hf Hf O Hf O O Hf O O O Dy O O O O O O C O O O O C C O O O O C C Dy O C", "tags": "01101100010001111011011010111101100111011111110010010011101000001100010021211111222212222112121221111122111221211121212122121212122221222111221111111111111111111111111", "positions_angstrom": [[5.265, 9.789, 6.212], [7.46, 5.826, 9.157], [1.175, 5.823, 13.784], [4.364, 3.748, 6.617], [8.655, 5.626, 10.235], [0.887, 4.833, 15.08], [2.082, 4.79, 7.267], [4.171, 7.804, 8.225], [0.012, 1.104, 6.939], [3.419, 9.547, 11.928], [4.382, 6.175, 7.944], [0.307, 8.926, 5.947], [2.952, 1.602, 7.422], [9.56, 1.346, 13.762], [9.081, 8.615, 11.316], [7.923, 3.344, 13.362], [7.049, 5.419, 12.145], [5.263, 8.869, 7.589], [9.392, 3.676, 11.369], [9.269, 10.189, 11.69], [6.665, 4.502, 8.737], [3.766, 8.024, 11.416], [1.785, 2.93, 9.165], [0.81, 10.486, 6.05], [10.285, 0.22, 12.858], [8.231, 9.89, 6.184], [1.79, 5.671, 12.29], [6.566, 6.884, 11.553], [0.716, 5.538, 11.06], [1.216, 0.583, 12.206], [0.596, 0.721, 8.437], [7.818, 3.958, 11.842], [2.306, 4.426, 15.718], [3.448, 6.298, 5.576], [4.139, 8.991, 5.286], [7.648, 8.061, 11.796], [2.718, 0.481, 11.557], [6.942, 3.039, 10.821], [2.056, 1.378, 8.755], [2.616, 7.018, 11.92], [9.366, 8.311, 9.766], [10.159, 7.869, 12.34], [6.411, 6.776, 9.93], [2.644, 4.309, 12.234], [10.031, 4.768, 10.323], [3.538, 1.794, 11.992], [1.498, 8.148, 5.156], [10.365, 4.466, 8.743], [9.197, 2.835, 14.312], [6.758, 9.815, 5.525], [2.825, 8.132, 7.367], [5.836, 3.43, 9.678], [8.307, 6.558, 8.036], [2.994, 7.885, 5.759], [3.915, 8.058, 9.796], [2.692, 0.499, 9.926], [3.952, 3.39, 12.012], [8.932, 0.849, 6.576], [10.45, 9.449, 13.922], [9.318, 9.075, 5.258], [3.603, 5.219, 6.837], [0.397, 2.699, 6.828], [4.455, 2.186, 7.223], [5.073, 0.924, 6.386], [4.541, 3.875, 10.537], [0.091, 3.6, 14.332], [5.297, 2.321, 8.622], [10.45, 8.149, 7.365], [1.056, 3.74, 7.937], [5.149, 7.447, 12.08], [9.045, 8.014, 8.195], [8.076, 9.159, 7.617], [2.114, 5.585, 24.784], [9.334, 9.355, 21.167], [9.11, 5.585, 24.781], [7.3, 8.671, 20.479], [8.728, 1.32, 17.58], [3.741, 10.326, 20.658], [10.358, 5.293, 16.283], [3.666, 4.321, 17.21], [9.103, 2.776, 24.84], [2.108, 0.335, 24.79], [0.361, 1.627, 24.418], [0.364, 0.373, 22.835], [0.372, 0.216, 20.496], [9.116, 9.464, 23.321], [9.114, 0.336, 24.792], [0.36, 3.099, 23.032], [3.862, 6.875, 24.416], [8.542, 5.427, 18.496], [1.904, 9.414, 21.27], [5.611, 8.025, 24.844], [7.069, 1.895, 20.767], [5.607, 0.334, 24.777], [0.011, 7.362, 20.978], [7.369, 0.368, 22.834], [2.112, 4.212, 23.313], [0.042, 3.485, 18.526], [2.123, 5.821, 17.973], [5.922, 4.021, 21.162], [8.787, 3.514, 17.716], [3.79, 8.659, 19.55], [9.107, 4.21, 23.315], [7.348, 5.621, 22.834], [4.88, 7.24, 18.904], [3.995, 3.584, 20.332], [5.617, 9.469, 21.255], [5.604, 4.215, 23.317], [2.114, 2.777, 24.841], [7.36, 0.222, 19.756], [2.112, 8.027, 24.842], [6.523, 8.448, 18.567], [4.242, 8.685, 14.765], [5.058, 1.637, 20.547], [7.366, 8.345, 23.032], [2.085, 1.542, 20.615], [5.607, 5.583, 24.795], [9.709, 1.813, 20.731], [3.85, 0.366, 22.829], [0.409, 5.635, 20.025], [5.612, 9.456, 23.313], [5.604, 2.775, 24.841], [3.706, 7.089, 17.095], [3.863, 8.342, 23.024], [9.031, 4.25, 21.245], [3.856, 1.626, 24.41], [0.04, 6.257, 18.105], [3.859, 3.089, 23.016], [7.466, 3.15, 19.243], [7.361, 6.874, 24.418], [0.364, 8.345, 23.022], [0.366, 5.622, 22.829], [7.354, 3.095, 23.022], [0.316, 3.554, 20.496], [0.364, 6.879, 24.412], [2.113, 9.463, 23.315], [3.866, 5.618, 22.832], [7.476, 5.263, 20.393], [8.397, 3.087, 15.722], [6.079, 1.351, 15.953], [7.357, 1.629, 24.412], [9.117, 8.025, 24.844], [0.088, 7.964, 19.146], [4.42, 5.246, 19.156], [6.054, 3.402, 14.952], [7.187, 9.331, 14.148], [8.601, 6.977, 20.861], [5.016, 3.587, 13.165], [8.909, 9.648, 17.32], [2.264, 0.663, 19.427], [4.126, 2.365, 16.069], [3.376, 9.45, 14.877], [4.571, 0.524, 17.34], [3.42, 2.977, 18.608], [2.194, 4.024, 21.19], [6.177, 6.847, 20.436], [9.404, 0.21, 17.792], [10.023, 8.207, 13.663], [1.498, 7.582, 16.843], [5.47, 4.65, 16.525], [9.566, 7.481, 14.489], [2.533, 10.236, 14.974], [6.923, 9.265, 15.231], [4.848, 1.4, 16.481], [6.796, 10.406, 17.619], [10.452, 0.231, 18.492], [2.444, 6.9, 17.264]]}, "structure_after_r2SCAN": {"cell_angstrom": [10.5, 10.5, 30.0], "elements": "Si Si O O O Si O Si Si O O Si O O Si O O O O O O Si O O Si Si Si Si O O O Si O O O O Si O Si O O O O O Si O O O Si O O Si O Si O O Si O O O Si O Si O O O O O Si O Si O O O O Hf O Hf O Hf O O Hf O Hf Hf O O Hf O O O Hf O Hf O Hf O O O Hf O Hf O Hf Hf O Hf O O O O O O O O O O O O Hf O O O O Hf Hf O O Hf O O O Hf Hf Hf O Hf O O Hf O O O Dy O O O O O O C O O O O C C O O O O C C Dy O C", "tags": "01101100010001111011011010111101100111011111110010010011101000001100010021211111222212222112121221111122111221211121212122121212122221222111221111111111111111111111111", "positions_angstrom": [[5.265, 9.789, 6.212], [7.484, 5.814, 9.163], [1.286, 5.784, 13.744], [4.364, 3.748, 6.617], [8.687, 5.625, 10.237], [1.047, 4.67, 14.935], [2.082, 4.79, 7.267], [4.171, 7.804, 8.225], [0.012, 1.104, 6.939], [3.531, 9.532, 11.894], [4.382, 6.175, 7.944], [0.307, 8.926, 5.947], [2.952, 1.602, 7.422], [9.643, 1.213, 13.724], [9.106, 8.525, 11.323], [8.029, 3.248, 13.305], [7.083, 5.348, 12.134], [5.263, 8.869, 7.589], [9.423, 3.633, 11.307], [9.337, 10.086, 11.708], [6.665, 4.502, 8.737], [3.823, 7.998, 11.411], [1.786, 2.928, 9.162], [0.81, 10.486, 6.05], [10.383, 0.08, 12.858], [8.231, 9.89, 6.184], [1.865, 5.646, 12.243], [6.596, 6.826, 11.571], [0.768, 5.49, 11.04], [1.31, 0.473, 12.228], [0.596, 0.721, 8.437], [7.858, 3.895, 11.81], [2.455, 4.18, 15.538], [3.448, 6.298, 5.576], [4.139, 8.991, 5.286], [7.673, 8.005, 11.843], [2.792, 0.441, 11.538], [6.986, 2.979, 10.782], [2.056, 1.378, 8.755], [2.64, 7.015, 11.861], [9.364, 8.28, 9.762], [10.191, 7.743, 12.299], [6.443, 6.758, 9.948], [2.73, 4.294, 12.214], [10.059, 4.759, 10.316], [3.58, 1.769, 11.973], [1.498, 8.148, 5.156], [10.365, 4.466, 8.743], [9.336, 2.724, 14.207], [6.758, 9.815, 5.525], [2.825, 8.132, 7.367], [5.865, 3.413, 9.673], [8.307, 6.558, 8.036], [2.994, 7.885, 5.759], [3.964, 8.05, 9.793], [2.709, 0.491, 9.911], [4.021, 3.353, 12.022], [8.932, 0.849, 6.576], [10.573, 9.289, 13.893], [9.318, 9.075, 5.258], [3.603, 5.219, 6.837], [0.397, 2.699, 6.828], [4.455, 2.186, 7.223], [5.073, 0.924, 6.386], [4.596, 3.864, 10.552], [0.226, 3.491, 14.118], [5.297, 2.321, 8.622], [10.45, 8.149, 7.365], [1.056, 3.74, 7.937], [5.173, 7.374, 12.099], [9.045, 8.014, 8.195], [8.076, 9.159, 7.617], [2.334, 5.132, 24.604], [9.557, 8.958, 20.996], [9.33, 5.132, 24.601], [7.541, 8.253, 20.282], [8.993, 0.972, 17.413], [3.967, 9.866, 20.468], [10.525, 5.118, 16.116], [3.791, 4.053, 17.075], [9.323, 2.322, 24.66], [2.328, -0.119, 24.61], [0.581, 1.173, 24.238], [0.585, -0.08, 22.654], [0.632, -0.246, 20.255], [9.336, 9.011, 23.141], [9.334, -0.117, 24.612], [0.58, 2.646, 22.852], [4.082, 6.422, 24.236], [8.719, 5.037, 18.393], [2.122, 8.89, 21.066], [5.831, 7.572, 24.663], [7.18, 1.467, 20.634], [5.827, -0.119, 24.597], [0.26, 6.979, 20.83], [7.589, -0.086, 22.654], [2.332, 3.759, 23.133], [0.253, 3.206, 18.311], [2.288, 5.538, 17.813], [6.121, 3.589, 20.997], [8.959, 3.111, 17.632], [4.105, 8.253, 19.278], [9.327, 3.757, 23.134], [7.568, 5.168, 22.654], [5.158, 6.82, 18.622], [4.19, 3.175, 20.142], [5.859, 9.05, 21.073], [5.825, 3.762, 23.137], [2.334, 2.324, 24.661], [7.6, -0.164, 19.594], [2.332, 7.574, 24.662], [6.812, 8.068, 18.336], [3.148, 9.728, 15.095], [5.239, 1.21, 20.327], [7.586, 7.892, 22.851], [2.428, 0.969, 20.466], [5.827, 5.13, 24.615], [10.118, 1.411, 20.463], [4.07, -0.088, 22.649], [0.642, 5.28, 19.866], [5.832, 9.003, 23.133], [5.824, 2.322, 24.661], [3.87, 6.75, 16.873], [4.083, 7.888, 22.844], [9.26, 3.806, 21.066], [4.077, 1.172, 24.23], [0.192, 5.926, 17.963], [4.079, 2.636, 22.836], [7.647, 2.713, 19.123], [7.581, 6.421, 24.238], [0.585, 7.892, 22.841], [0.586, 5.169, 22.649], [7.574, 2.642, 22.842], [0.548, 3.193, 20.288], [0.584, 6.426, 24.232], [2.333, 9.01, 23.135], [4.086, 5.165, 22.652], [7.696, 4.866, 20.282], [8.58, 2.942, 15.632], [6.424, 1.29, 16.023], [7.577, 1.175, 24.232], [9.337, 7.572, 24.664], [0.222, 7.624, 19.003], [4.58, 4.882, 19.018], [6.251, 3.284, 14.903], [6.365, 9.469, 13.838], [8.835, 6.568, 20.754], [5.104, 3.497, 13.16], [9.137, 9.331, 16.977], [2.523, 0.19, 19.204], [4.388, 2.124, 15.946], [2.307, 10.451, 15.447], [4.856, 0.3, 17.231], [3.516, 2.66, 18.432], [2.408, 3.574, 21.011], [6.421, 6.451, 20.194], [9.66, -0.163, 17.538], [10.059, 8.072, 13.629], [1.666, 7.334, 16.732], [5.622, 4.479, 16.487], [9.525, 7.372, 14.428], [1.466, 11.192, 15.746], [6.445, 9.293, 14.934], [5.156, 1.219, 16.431], [7.062, 10.071, 17.47], [10.69, -0.215, 18.257], [2.607, 6.627, 17.095]]}, "notes_on_the_results": {"known_limit": "Where our DFT code holds a lanthanide's 4f shell in the core, it uses pslibrary's PAW files with an added f projector. That projector was set by agreement with VASP, so a repeat in VASP isn't wholly independent. "}, "run_times": ["melt and quench of 2 cells with the learned potential PET-MAD, 64 runs (167 atoms): 2,157 to 5,094 s each on 4 vCPUs (AMD EPYC, Intel Xeon).", "r²SCAN relaxation in our DFT code, 122 runs (167 atoms): 182 to 1,385 s each on 16 vCPUs (AMD EPYC, Intel Xeon).", "HSE06 single point in our DFT code, 4 runs (167 atoms): 470 to 719 s each on 16 vCPUs (AMD EPYC).", "r²SCAN relaxation in our DFT code (167 atoms): 643 s on 16 vCPUs (AMD EPYC)."]}